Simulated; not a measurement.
{"formula": "YVB4", "space_group": "Pbam", "property": "Bader charges", "method": {"name": "r²SCAN, with Bader's analysis of the density", "program": "our DFT code", "known_error": "In our tests on over 100 crystals, our DFT code's and VASP's mean charges of an element differed by 0.01 e in the median, and by about 0.3 e at most, in perchlorates, where our DFT code's match a calculation with all the electrons."}, "notes": ["Sites are numbered by element in the order of the structure's list, and are given only where an element's atoms differ by 0.05 e or more.", "A Bader charge is not an oxidation state: in a salt it's usually smaller, and in an alloy it also counts how the atoms share the space.", "Our own script averages the atoms' charges, and gives any maximum of the density on a bond between two like atoms of a non-metal or metalloid to those atoms.", "Electrons between the atoms, as in an electride, count as an atom's unless the density has a maximum there."], "values": {"mean_charges_e": {"Y": 1.73, "V": 1.13, "B": -0.72}, "charges_of_unlike_sites_e": {"B1": -0.71, "B2": -0.78, "B3": -0.67, "B4": -0.7}, "mean_basin_volumes_Å3": {"Y": 12.6, "V": 9.2, "B": 9.6}}, "structure": {"cell": {"a": 6.004, "b": 11.62, "c": 3.439}, "sites": [["Y", "4g", 0.1239, 0.1515, 0], ["V", "4g", 0.1266, 0.4174, 0], ["B", "4h", 0.0233, 0.6918, 0.5], ["B", "4h", 0.1144, 0.5473, 0.5], ["B", "4h", 0.1364, 0.9675, 0.5], ["B", "4h", 0.2146, 0.8147, 0.5]], "relaxed_in": "r²SCAN", "starting_structure": "a calculated one from the Materials Project"}, "ground_state": {"method": "r²SCAN", "program": "our DFT code", "energy_above_hull_meV_per_atom": 0, "magnetic_order": "none"}, "run_times": {"this_property": ["Our DFT code, r²SCAN single point with Bader charges (24 atoms, 360 k-points): 33 s on 16 vCPUs (Intel Xeon)."]}}